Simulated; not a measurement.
{"formula": "Tl4PbSe3", "space_group": "P4/ncc", "property": "relaxed structure and formation energy", "method": {"name": "r²SCAN+rVV10", "program": "dft"}, "notes": ["A learned potential took the relaxation's first steps, and DFT finished it. No distortion of lower symmetry was looked for, except any that an order of spins or orbitals brings, so the crystal may be unstable against one.", "The hull is built from a list of measured and predicted phases of these elements, in the same method. Most of those were relaxed by a learned potential and then loosely by DFT, which in a few left the potential's cell as it was.", "Without spin–orbit coupling, which lowers free atoms of Tl, Pb, Bi and Po, the cohesive energy is too high.", "A label such as Se1 counts that element's sites, in the structure's order.", "The formation energy is relative to hcp Tl, fcc Pb and trigonal Se.", "Without spin–orbit coupling, the gap in r²SCAN+rVV10 of a compound of Pb, Bi or Po can be far wider than the real one, as it is in PbTe and Bi₂Te₃.", "With spin–orbit coupling a gap in r²SCAN+rVV10 is usually too narrow, so it needn't be nearer the real one than the gap without."], "caution": "Some of these results are doubtful; see the notes after them.", "values": {"formation_energy_eV_per_atom": -0.488, "energy_above_hull_meV_per_atom": 0, "cohesive_energy_eV_per_atom": 3.07, "band_gap_eV": 0.32, "gap_is_direct": true, "least_direct_gap_eV": 0.32, "density_g_per_cm3": 9.1, "volume_Å3_per_atom": 28.79, "magnetic_order": "none", "formation_energy_with_spin_orbit_eV_per_atom": -0.412, "band_gap_with_spin_orbit_eV": 0.0, "states_at_fermi_level_with_spin_orbit_per_eV_per_atom": null, "dimensions_of_bonding": 3, "is_polar": false, "nearest_neighbours_Å": {"Pb–Se": 2.84, "Tl–Se": 3.01}, "neighbours": {"Tl": "4 Se at 3.01 to 3.52 Å and 4 Tl (2 at 3.47, 1 at 3.53 and 1 at 3.54 Å) [1 more Se at 3.76 Å]", "Pb": "6 Se (1 at 2.84, 4 at 3.19 and 1 at 3.55 Å)", "Se1": "2 Pb at 2.84 and 3.55 Å and 4 Tl at 3.19 Å", "Se2": "6 Tl (2 at 3.01, 2 at 3.16 and 2 at 3.52 Å) and 2 Pb at 3.19 Å"}, "shortest_distances_of_other_pairs_Å": {"Tl–Pb": 3.85}, "lowest_mixture_of_other_formulas": [{"formula": "Tl2Se", "space_group": "P3", "share_of_atoms": 0.75, "formation_energy_eV_per_atom": -0.424, "structure_is_by_analogy": true}, {"formula": "PbSe", "space_group": "Fm-3m", "share_of_atoms": 0.25, "formation_energy_eV_per_atom": -0.669, "structure_is_from": "the Materials Project"}], "energy_above_that_mixture_meV_per_atom": -2}, "measured": ["Measured: band gap 0.34 eV (tetragonal, single crystal, ellipsometry / UV-vis diffuse reflectance).", "Measured: density 9.05 g/cm³ (tetragonal, experimental density).", "Measured: density 9.067 g/cm³ (tetragonal, calculated from lattice parameters, X-ray)."], "structure": {"origin_choice": 2, "cell": {"a": 8.489, "c": 12.782}, "sites": [["Tl", "16g", 0.0802, 0.6292, 0.0943], ["Pb", "4c", 0.25, 0.25, 0.2154], ["Se", "4c", 0.25, 0.25, 0.4933], ["Se", "8f", 0.0814, 0.9186, 0.25]], "relaxed_in": "r²SCAN+rVV10", "before_relaxation": {"source": "a calculated one from the Materials Project", "space_group": "P4/ncc", "origin_choice": 2, "cell": {"a": 8.555, "c": 13.077}, "sites": [["Tl", "16g", 0.0784, 0.6327, 0.0962], ["Pb", "4c", 0.25, 0.25, 0.2113], ["Se", "4c", 0.25, 0.25, 0.4955], ["Se", "8f", 0.0779, 0.9221, 0.25]]}}, "notes_on_the_results": {"notes": ["The values with spin–orbit coupling rest on a further run, with no atom moved. All the others leave it out. In our tests on four compounds of Pb, formation energies lay 0.12 eV per atom below measured enthalpies on average without the coupling, and 0.03 below with it. Its states at the Fermi level have no value with spin–orbit coupling, since the mesh of k-points doesn't resolve so few.", "With a gap as narrow as this crystal's, r²SCAN+rVV10 can put the wrong valley lowest, as it does in Ge.", "Through its 4 Se, Tl shares faces with 1 Tl and 1 Pb, edges with 4 Tl and 1 Pb, and corners with 7 Tl (Tl–Se–Tl 99 to 151°) and 3 Pb. Through its 6 Se, Pb shares faces with 4 Tl, edges with 4 Tl, and corners with 12 Tl and 6 Pb (Pb–Se–Pb 144 to 180°).", "Another structure of this formula, one from the Materials Project in space group I4/mcm, lies 8 meV per atom above the crystal.", "The relaxed crystal is itself among the listed phases, one from the Materials Project, and the Materials Project or the COD lists a sample in its space group.", "No moments survive from a start with parallel spins.", "The band gap is direct, at Γ.", "With spin–orbit coupling any gap is at most 0.05 eV."], "on_the_method": {"known_error": "On compounds with a large volume per atom in our tests, it missed measured formation enthalpies by 0.06 eV per atom and volumes by 1.7% on average. Its competing phases and elements may have used any of our builds. Put on one zero, their energies agreed within 0.13 meV per atom in nine of ten, but about one magnetic run in fifty ended in another state."}}, "run_times": {"relaxation_and_ground_state": ["The learned potential PET-MAD, first guess at the structure, which DFT may not use (32 atoms): 13 s on 4 vCPUs (AMD EPYC).", "r²SCAN+rVV10 single point, 2 runs (32 atoms, 18 k-points, spin-polarised): 20 s (light settings) and 24 s on 16 vCPUs (Intel Xeon).", "r²SCAN+rVV10 single point, 2 runs (32 atoms, 18 k-points): 20 s and 22 s (light settings) on 4 vCPUs (Intel Xeon).", "r²SCAN+rVV10 relaxation, 2 runs (32 atoms, 36 k-points): 26 s (2 steps) and 63 s (8 steps) on 16 vCPUs (Intel Xeon).", "r²SCAN+rVV10 single point with band energies, 2 runs (32 atoms, 36 k-points): 13 s (bands at 3 k-points) and 43 s (bands at 42 k-points) on 16 vCPUs (Intel Xeon).", "r²SCAN+rVV10+SOC single point with band energies, 2 runs (32 atoms, 18 k-points, bands at 11 k-points): 35 to 86 s each on 16 vCPUs.", "r²SCAN+rVV10+SOC single point with density of states (32 atoms, 32 k-points, 256-point k-mesh for the density of states): 26 min on 16 vCPUs (Intel Xeon).", "Together these used 8.3 vCPU-hours."]}}